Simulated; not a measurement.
{"formula": "TiV3O8", "space_group": "P1", "property": "piezoelectric response", "method": {"name": "r²SCAN+U (U = 1.4 eV on Ti and 1 eV on V), from the Berry phases and stresses of strained cells, the Born charges and the vibrations at Γ, at 0 K, with those charges from Berry phases, and with the electronic permittivity in HSE06, in its magnetic order", "program": "dft", "known_error": "In our tests of r²SCAN on three crystals like wurtzite, d₃₃ was 2 to 20% from the measured one, and a soft crystal's coefficients, or those whose electrons' and atoms' parts largely cancel, can be much further off; none of those tests was on a magnet."}, "notes": ["Perturbation theory here doesn't take r²SCAN with spin, so the electronic permittivity, on which k² and g rest in part, is HSE06's. In our tests HSE06's electronic permittivity was 5% below the measured one in MnO, and 7 to 25% below PBEsol+U's in four oxides.", "The coefficients are the independent ones of one domain, in Voigt's notation, with x along a and y in the plane of a and b. e is for a held strain, and d for a free crystal. Both change sign in the inverted crystal.", "The remaining notes are on the crystal's structure and ground state.", "r²SCAN+U can choose the wrong magnetic order, or give one to a crystal that really has none.", "A U can give moments to a compound with one d electron that really has none, as it does the metal SrVO₃, and VO₂, whose ions really pair.", "With a U, an order of the d orbitals can distort a crystal far more than it really does."], "caution": "The crystal's structure or ground state is in some doubt; see the notes after the results.", "values": {"largest_longitudinal_e_C_per_m2": 0.53, "largest_longitudinal_d_pC_per_N": 3.3, "largest_shear_d_pC_per_N": 4.6, "size_of_hydrostatic_d_pC_per_N": 1.2, "largest_longitudinal_g_mV_m_per_N": 17.3, "largest_thickness_coupling_k2_percent": 0.5, "largest_shear_thickness_coupling_k2_percent": 1.2, "largest_clamped_film_e31f_C_per_m2": 0.57, "largest_harvesting_figure_GPa": 1.7, "e_C_per_m2": {"e11": 0.14, "e12": 0.0, "e13": 0.08, "e14": 0.04, "e15": -0.08, "e16": -0.04, "e21": 0.33, "e22": -0.48, "e23": 0.15, "e24": 0.04, "e25": 0.02, "e26": -0.15, "e31": 0.08, "e32": 0.2, "e33": 0.32, "e34": 0.01, "e35": 0.09, "e36": 0.07}, "d_pC_per_N": {"d11": 0.7, "d12": -0.2, "d13": 0.1, "d14": 0.9, "d15": -1.3, "d16": -0.9, "d21": 2.3, "d22": -3.0, "d23": 1.0, "d24": 1.1, "d25": 0.8, "d26": -1.8, "d31": -0.4, "d32": 0.2, "d33": 1.2, "d34": 0.3, "d35": 1.7, "d36": 1.2}}, "structure": {"cell": {"a": 3.714, "b": 6.357, "c": 6.435, "alpha": 106.58, "beta": 90.34, "gamma": 106.38}, "sites": [["Ti", "1a", 0, 0, 0], ["V", "1a", 0.6229, 0.2362, 0.4536], ["V", "1a", 0.6591, 0.4167, 0.0373], ["V", "1a", 0.9659, 0.826, 0.4168], ["O", "1a", 0.0811, 0.1506, 0.379], ["O", "1a", 0.177, 0.3559, 0.0197], ["O", "1a", 0.459, 0.8956, 0.4206], ["O", "1a", 0.5468, 0.0936, 0.0658], ["O", "1a", 0.6798, 0.35, 0.7205], ["O", "1a", 0.7619, 0.5063, 0.3513], ["O", "1a", 0.8705, 0.7329, 0.0925], ["O", "1a", 0.9458, 0.8861, 0.72]], "relaxed_in": "r²SCAN+U (U = 1.4 eV on Ti and 1 eV on V)", "starting_structure": "a calculated one from the Materials Project"}, "ground_state": {"method": "r²SCAN+U", "program": "dft", "energy_above_hull_meV_per_atom": 22, "magnetic_order": "ferromagnetic", "kind_of_order_is_decided_in_this_method": false}, "notes_on_the_results": {"notes": ["Elastic constants, with the atoms free and no field: C₁₁ = 248, C₁₂ = 114, C₁₃ = 122, C₂₂ = 279, C₂₃ = 131, C₃₃ = 287, C₄₄ = 50.1, C₅₅ = 60.0 and C₆₆ = 55.2 GPa, among others.", "The longitudinal e is largest in size along (x, y, z) = (0.14, 0.98, −0.16), at −0.53 C/m². Of that, +0.20 comes from the electrons with the atoms held, and −0.73 from the atoms' shifts.", "A plate's most nearly longitudinal thickness vibration has a coupling k² of up to 0.5%, with the plate's normal along (x, y, z) = (0.00, −0.98, 0.18). Along it, the static permittivity with the cell held is 19.7, and the stiffness against stretching is 279 GPa. A shear thickness vibration's k² is up to 1.2%, with the normal along (x, y, z) = (−0.50, 0.84, −0.20). Its motion is along (x, y, z) = (0.87, 0.46, 0.20), with an e of 0.32 C/m² in size and a stiffness at zero field of 74.3 GPa. The static permittivity along that normal is 13.5.", "In a film that its substrate holds in the plane, the transverse coefficient e₃₁,f, which is the charge on its faces for a stretch in the plane, is up to 0.57 C/m² in size, with the film's normal along (x, y, z) = (0.15, 0.99, 0.00). With that normal, e₃₁,f is +0.57 C/m² for a stretch along (x, y, z) = (0.99, −0.15, 0.07), against +0.39 for one across that. Of the +0.57, −0.14 comes from the electrons with the atoms held, and +0.71 from the atoms' shifts. The harvesting figure e₃₁,f²/ε is up to 1.7 GPa, with the normal along (x, y, z) = (0.10, 0.99, 0.00), where the film's relative permittivity is 21.2.", "In size, the largest longitudinal d is 3.3 pC/N, along (x, y, z) = (0.17, 0.98, −0.13). The largest voltage coefficient g of a plate with electrodes on its faces, which is d over the free crystal's permittivity, both along its normal, is 17.3 mV m/N, along (x, y, z) = (0.00, −0.99, 0.10). The largest shear coefficient of any cut is 4.6 pC/N in size, with the field along (x, y, z) = (0.71, 0.63, −0.30), and the shear in a plane that contains the field. The hydrostatic coefficient, which is the polarisation that an equal pressure on all sides gives, is 1.2 pC/N in size.", "For comparison, the crystal was relaxed again and calculated wholly in PBEsol, with a U of 2.4 eV on V. Its volume there is 0.8% smaller. Its gap on the k-mesh is then 0.35 eV. That gives a largest longitudinal e of 0.58 C/m² and d of 3.4 pC/N. That relaxation, and any run in PBEsol with phonons or Berry phases, count in this record's times, but not in its values.", "The remaining notes are on the crystal's structure and ground state.", "The crystal's relaxation began in space group Cm with 12 atoms in the primitive cell, and didn't keep that symmetry.", "The magnetic order is undecided, since the lowest states are too close to rank with confidence.", "The gap depends on the order: in r²SCAN+U and on the same k-points, another state, with opposed spins and no net moment, has a gap that is 0.24 eV wider."]}, "run_times": {"this_property": ["r²SCAN+U finite-difference Γ-point phonons with their ground state (12 atoms, 180 k-points, spin-polarised): 9.8 min on 16 vCPUs (AMD EPYC).", "r²SCAN+U single point with Berry-phase polarisation, 86 runs (12 atoms, spin-polarised): from 21 s (360 k-points) to 2.3 min (588 k-points) on 16 vCPUs, summing to 64 min.", "HSE06 single point (12 atoms, 72 k-points, spin-polarised): 5.2 min on 16 vCPUs (Intel Xeon).", "HSE06 DFPT permittivity and Born charges with their ground state (12 atoms, 72 k-points, further k-points of its own for the field's response, spin-polarised): 7.9 min on 32 vCPUs (Intel Xeon).", "PBEsol+U single point, 4 runs (12 atoms, spin-polarised): from 7 s (45 k-points, light settings) to 20 s (72 k-points) on 4 vCPUs (AMD EPYC), summing to 52 s.", "PBEsol+U single point, 2 runs (12 atoms, spin-polarised): 19 s (300 k-points) and 27 s (360 k-points) on 16 vCPUs (AMD EPYC).", "PBEsol+U search for the lowest filling of the orbitals, 2 runs (12 atoms, 16 k-points, spin-polarised, light settings): 7 to 20 s each on 4 vCPUs (AMD EPYC).", "PBEsol+U relaxation (12 atoms, 128 k-points, spin-polarised, 8 steps): 29 s on 16 vCPUs (AMD EPYC).", "PBEsol+U single point with band energies, 3 runs (12 atoms, 300 k-points, spin-polarised): from 21 s (bands at 30 k-points) to 45 s (bands at 532 k-points) on 16 vCPUs (AMD EPYC), summing to 88 s.", "PBEsol+U DFPT Γ-point phonons, permittivity and Born charges with their ground state (12 atoms, 180 k-points, further k-points of its own for the field's response, spin-polarised): 1.9 min on 16 vCPUs (AMD EPYC).", "PBEsol+U single point with Berry-phase polarisation, 13 runs (12 atoms, 588 k-points, spin-polarised): 22 to 72 s each on 16 vCPUs, summing to 9.9 min.", "Together these used 29 vCPU-hours."]}}